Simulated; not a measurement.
{"formula": "Tb3CuSnS7", "space_group": "P6_3", "property": "electric field gradients and quadrupole couplings", "method": {"name": "r²SCAN", "program": "our DFT code", "known_error": "In our tests on 74 crystals, 83 quadrupole couplings of various elements lay typically 10% from the measured ones, and within 25% four times in five, though small ones can be far off."}, "notes": ["The gradients are for atoms at rest. Vzz is the tensor's principal value of largest size. A coupling is the size of eQVzz/h, for the isotope's tabulated quadrupole moment Q (Stone, IAEA, INDC(NDS)-0833, 2021). A site's number counts its element's sites in the structure's order.", "Spin–orbit coupling is left out, which can move the gradients at and beside Sn. In our tests it moved some heavy elements' by next to nothing, and Bi's in Bi₂Se₃ by over half.", "Any hyperfine field from the 4f moments of Tb is left out.", "The remaining notes are on the crystal's structure and ground state.", "Tb is calculated as trivalent, with its 4f electrons held in the core, so their moment and levels are left out. Its PAW file is pslibrary's, regenerated with an added f projector that was set by agreement with VASP.", "r²SCAN puts Cu's and Ag's filled d levels too high, so such a compound's gap is typically 0.6 to 1.1 eV too narrow, and can close.", "The ground state's values with spin–orbit coupling are our DFT code's without it, plus the changes that VASP finds in r²SCAN, since our DFT code can't add it with our PAW files that hold 4f electrons in the core."], "structure": {"cell": {"a": 9.756, "c": 6.251}, "sites": [["Tb", "6c", 0.1522, 0.3601, 0], ["Cu", "2a", 0, 0, 0.1122], ["Sn", "2b", "1/3", "2/3", 0.4342], ["S", "2b", "1/3", "2/3", 0.815], ["S", "6c", 0.0829, 0.5615, 0.2555], ["S", "6c", 0.1152, 0.2604, 0.5802]], "relaxed_in": "r²SCAN", "starting_structure": "a calculated one from the Materials Project"}, "values": {"sites": {"Tb": {"Vzz_1e21_V_per_m2": null}, "Cu": {"Vzz_1e21_V_per_m2": 9.54, "asymmetry": 0.0, "Vzz_axis": "along c", "isotope": "63Cu", "quadrupole_coupling_size_MHz": 50.8, "highest_NQR_line_MHz": 25.4}, "Sn": {"Vzz_1e21_V_per_m2": -3.14, "asymmetry": 0.0}, "S1": {"Vzz_1e21_V_per_m2": 13.9, "asymmetry": 0.0, "isotope": "33S", "quadrupole_coupling_size_MHz": 23.3, "highest_NQR_line_MHz": 11.6}, "S2": {"Vzz_1e21_V_per_m2": 11.3, "asymmetry": 0.11, "isotope": "33S", "quadrupole_coupling_size_MHz": 19.0, "highest_NQR_line_MHz": 9.53}, "S3": {"Vzz_1e21_V_per_m2": 3.1, "asymmetry": 0.42, "isotope": "33S", "quadrupole_coupling_size_MHz": 5.21, "highest_NQR_line_MHz": 2.68}}}, "ground_state": {"method": "r²SCAN", "program": "our DFT code", "energy_above_hull_meV_per_atom": 1, "magnetic_order_without_4f_moments": "none"}, "notes_on_the_results": {"notes": ["In 10²¹ V/m², Vzz comes out as −10.6 (asymmetry 0.26) at Tb. That isn't given as a value, since the 4f electrons are frozen as a round shell, which leaves out their own gradient.", "By Löwdin's projections, Cu's d orbitals hold 9.75 electrons, and dxy + dx²−y² − (dxz + dyz)/2 − dz² is −0.09, with z along the axis of Vzz. These counts move charge from anions to cations, so they compare only between sites with like neighbours, and to about 0.03 electron. A positive imbalance makes Vzz more positive, but uneven p orbitals, which aren't counted, often outweigh it."]}, "run_times": {"this_property": ["Our DFT code, r²SCAN single point with electric field gradients (24 atoms, 96 k-points): 19 s on 16 vCPUs (AMD EPYC).", "Our DFT code, r²SCAN single point (24 atoms, 96 k-points): 27 s on 16 vCPUs (AMD EPYC).", "Together these used 12 vCPU-minutes."]}}